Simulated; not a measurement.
{"formula": "Rb3MnO3", "space_group": "P2_1/c", "property": "electric field gradients and quadrupole couplings", "method": {"name": "r²SCAN+U (U = 1.7 eV on Mn)", "program": "dft", "known_error": "In our tests on 74 crystals, none a known magnet or with a U, 83 quadrupole couplings lay typically 10% from the measured ones, but small ones can be far off, and in four salts with nearly degenerate d orbitals Fe's Mössbauer splittings were mostly 1.6 to 3 times too large."}, "notes": ["The gradients are for atoms at rest. Vzz is the tensor's principal value of largest size. A coupling is the size of eQVzz/h, for the isotope's tabulated quadrupole moment Q (Stone, IAEA, INDC(NDS)-0833, 2021). A site's number counts its element's sites in the structure's order.", "The gradients are those of the magnetic state, whose order, uneven filling of the orbitals or slight distortion can give a site a gradient or an asymmetry that the structure's symmetry forbids. Where it makes a site's atoms differ, the largest is given. An NQR line leaves out the hyperfine field of that order, which would split it.", "The remaining notes are on the crystal's structure and ground state.", "In our tests on oxides, the gap in r²SCAN with a U missed measured ones by 0.5 eV on average, and was about as often too wide as too narrow.", "r²SCAN+U can choose the wrong magnetic order, or give one to a crystal that really has none."], "caution": "Some of these results are doubtful; see the notes after them.", "structure": {"cell": {"a": 6.911, "b": 11.839, "c": 7.042, "beta": 98.7}, "sites": [["Rb", "4e", 0.0083, 0.2251, 0.0717], ["Rb", "4e", 0.3432, 0.512, 0.6436], ["Rb", "4e", 0.469, 0.2094, 0.4967], ["Mn", "4e", 0.156, 0.5035, 0.1552], ["O", "4e", 0.1031, 0.0713, 0.4062], ["O", "4e", 0.2693, 0.1164, 0.802], ["O", "4e", 0.2998, 0.6246, 0.2711]], "relaxed_in": "r²SCAN+U (U = 1.7 eV on Mn)", "starting_structure": "a calculated one from the Materials Project"}, "values": {"sites": {"Rb1": {"Vzz_1e21_V_per_m2": -10.4, "asymmetry": 0.14, "isotope": "87Rb", "quadrupole_coupling_size_MHz": 33.5, "highest_NQR_line_MHz": 16.8}, "Rb2": {"Vzz_1e21_V_per_m2": 6.76, "asymmetry": 0.71, "isotope": "87Rb", "quadrupole_coupling_size_MHz": 21.8, "highest_NQR_line_MHz": 11.8}, "Rb3": {"Vzz_1e21_V_per_m2": 3.31, "asymmetry": 0.83, "isotope": "87Rb", "quadrupole_coupling_size_MHz": 10.7, "highest_NQR_line_MHz": 5.93}, "Mn": {"Vzz_1e21_V_per_m2": 3.97, "asymmetry": 0.24, "Vzz_axis": "at 79° to its shortest bond (to O)", "isotope": "55Mn", "quadrupole_coupling_size_MHz": 31.7, "highest_NQR_line_MHz": 9.39}, "O1": {"Vzz_1e21_V_per_m2": -3.3, "asymmetry": 0.19, "isotope": "17O", "quadrupole_coupling_size_MHz": 2.04, "highest_NQR_line_MHz": 0.608}, "O2": {"Vzz_1e21_V_per_m2": 5.01, "asymmetry": 0.86, "isotope": "17O", "quadrupole_coupling_size_MHz": 3.1, "highest_NQR_line_MHz": 0.839}, "O3": {"Vzz_1e21_V_per_m2": 5.07, "asymmetry": 0.47, "isotope": "17O", "quadrupole_coupling_size_MHz": 3.14, "highest_NQR_line_MHz": 0.905}}}, "ground_state": {"method": "r²SCAN+U", "program": "dft", "energy_above_hull_meV_per_atom": 0, "magnetic_order": "antiferromagnetic"}, "notes_on_the_results": {"notes": ["By Löwdin's projections, Mn's d orbitals hold 5.16 electrons, and dxy + dx²−y² − (dxz + dyz)/2 − dz² is −0.30, with z along the axis of Vzz. These counts move charge from anions to cations, so they compare only between sites with like neighbours, and to about 0.03 electron. A positive imbalance makes Vzz more positive, but uneven p orbitals, which aren't counted, often outweigh it.", "Where the asymmetry is near 1, Vzz's sign and axis say little.", "The remaining notes are on the crystal's structure and ground state.", "The electrons with a U may settle in several states, and this is the lowest that a search found in this cell."]}, "run_times": {"this_property": ["r²SCAN+U single point with electric field gradients (28 atoms, 72 k-points, spin-polarised): 79 s on 16 vCPUs (AMD EPYC).", "r²SCAN+U single point (28 atoms, 72 k-points, spin-polarised): 1.7 min on 16 vCPUs (AMD EPYC).", "Together these used 49 vCPU-minutes."]}}